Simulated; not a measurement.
{"formula": "In(TeO3)F", "space_group": "P2_1/c", "property": "band gap", "method": {"name": "HSE06, without phonons or spin–orbit coupling, but for the values that name the coupling", "program": "dft"}, "notes": ["HSE06's band edges were sought on its k-mesh, at points where the ground state's bands lie at or near their edges, and where its own levels pointed to a narrower gap. So a place that symmetry doesn't fix is usually taken from those bands, and is only rough.", "The change that spin–orbit coupling makes to the gap is from HSE06 made self-consistent with it.", "Coordinates of k are in the reciprocal axes of the conventional cell."], "structure": {"cell": {"a": 8.135, "b": 5.359, "c": 7.87, "beta": 88.37}, "sites": [["In", "4e", 0.1379, 0.2276, 0.3238], ["Te", "4e", 0.2974, 0.706, 0.1359], ["O", "4e", 0.0988, 0.5994, 0.668], ["O", "4e", 0.161, 0.0766, 0.5695], ["O", "4e", 0.2707, 0.5656, 0.3576], ["F", "4e", 0.3777, 0.051, 0.2781]], "relaxed_in": "r²SCAN+rVV10", "starting_structure": "a measured one from the Crystallography Open Database"}, "values": {"band_gap_eV": 4.86, "gap_type": "indirect", "valence_top_at": "Γ", "conduction_bottom_at": "near k = (0.5, 0.17, 0)", "least_direct_gap_eV": 4.97, "least_direct_gap_at": "near k = (0.5, 0.12, 0.01)", "band_gap_with_spin_orbit_eV": 4.83, "least_direct_gap_with_spin_orbit_eV": 4.95}, "ground_state": {"method": "r²SCAN+rVV10", "program": "dft", "energy_above_hull_meV_per_atom": 0, "band_gap_eV": 3.98, "band_gap_with_spin_orbit_eV": 3.95, "magnetic_order": "none"}, "notes_on_the_results": {"on_the_method": {"known_error": "In our tests on crystals other than halides to which it gave 4 to 6 eV, HSE06 missed 14 measured band gaps by 0.4 eV on average, nearly always too narrow, and 28 edges of absorption by as much, either way."}}, "run_times": {"this_property": ["HSE06 single point with band energies, 2 runs (24 atoms): 23 s (18 k-points, bands at 2 k-points) and 25 s (12 k-points, bands at 3 k-points) on 16 vCPUs (AMD EPYC).", "HSE06+SOC single point with band energies (24 atoms, 12 k-points, bands at 3 k-points): 2.1 min on 32 vCPUs (AMD EPYC).", "Together these used 79 vCPU-minutes."]}}